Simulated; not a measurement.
{"formula": "AgAuF2", "space_group": "R-3m", "property": "relaxed structure and formation energy", "method": {"name": "r²SCAN", "program": "dft", "known_error": "On oxides and halides in our tests, it missed measured formation enthalpies by 0.07 eV per atom and volumes by 1% on average. Its competing phases and elements may have used any of our builds. Put on one zero, their energies agreed within 0.13 meV per atom in nine of ten, but about one magnetic run in fifty ended in another state."}, "notes": ["A learned potential took the relaxation's first steps, and DFT finished it. No distortion of lower symmetry was looked for, except any that an order of spins or orbitals brings, so the crystal may be unstable against one.", "The values with spin–orbit coupling rest on a further run, with no atom moved. All the others leave it out.", "The hull is built from a list of measured and predicted phases of these elements, in the same method. Most of those were relaxed by a learned potential and then loosely by DFT, which in a few left the potential's cell as it was.", "In our tests the cohesive energies of 22 transition metals missed by 0.4 eV per atom on average, and a compound carries its elements' errors in proportion.", "The states at the Fermi level are averaged over about 0.1 eV.", "The formation energy is relative to fcc Ag, fcc Au and F₂ molecules.", "Our list of phases has no other structure of this formula, so none was compared.", "r²SCAN puts Cu's and Ag's filled d levels too high, so such a compound's gap is typically 1 to 2 eV too narrow, and can close."], "structure": {"cell": {"a": 3.096, "c": 22.2}, "sites": [["Ag", "3a", 0, 0, 0], ["Au", "3b", 0, 0, 0.5], ["F", "6c", 0, 0, 0.4073]], "relaxed_in": "r²SCAN", "before_relaxation": {"source": "a calculated one from the Alexandria database", "space_group": "R-3m", "cell": {"a": 3.184, "c": 22.425}, "sites": [["Ag", "3a", 0, 0, 0], ["Au", "3b", 0, 0, 0.5], ["F", "6c", 0, 0, 0.4066]]}}, "values": {"formation_energy_eV_per_atom": -0.933, "energy_above_hull_meV_per_atom": 99, "cohesive_energy_eV_per_atom": 2.95, "band_gap_eV": 0.0, "states_at_fermi_level_per_eV_per_atom": 0.15, "unenhanced_sommerfeld_coefficient_mJ_per_K2_per_mol_of_atoms": 0.36, "density_g_per_cm3": 9.27, "volume_Å3_per_atom": 15.35, "magnetic_order": "none", "formation_energy_with_spin_orbit_eV_per_atom": -0.925, "band_gap_with_spin_orbit_eV": 0.0, "states_at_fermi_level_with_spin_orbit_per_eV_per_atom": 0.17, "dimensions_of_bonding": 3, "is_polar": false, "nearest_neighbours_Å": {"Au–F": 2.06, "Ag–F": 2.43}, "neighbours": {"Ag": "6 F at 2.43 Å and 6 Ag at 3.10 Å [AgF₆ octahedron, angles 79 to 101°]", "Au": "2 F at 2.06 Å (180° apart)", "F": "1 Au at 2.06 Å and 3 Ag at 2.43 Å"}, "shortest_distances_of_other_pairs_Å": {"Au–Au": 3.1}, "lowest_mixture_of_other_formulas": [{"formula": "AgAuF4", "space_group": "I4/mcm", "share_of_atoms": 0.5, "formation_energy_eV_per_atom": -1.29, "structure_is_from": "the Materials Project"}, {"formula": "AgF", "space_group": "P6_3/mmc", "share_of_atoms": 0.333, "formation_energy_eV_per_atom": -1.159, "structure_is_from": "our own calculations"}, {"formula": "Au", "share_of_atoms": 0.167}], "energy_above_that_mixture_meV_per_atom": 99}, "notes_on_the_results": {"notes": ["Through its 6 F, Ag shares edges with 6 Ag. That count leaves out Au.", "The AgF in the mixture lies 20 meV per atom below a measured form, which is in space group Fm-3m (COD 9008598).", "No lower state came from starting with parallel or opposed spins.", "It has no gap, as the valence and conduction bands overlap, by at least 0.39 eV.", "With spin–orbit coupling it has no gap, as the valence and conduction bands overlap by at least 0.42 eV. Without it there is none, as they overlap by at least 0.39 eV. The two overlaps come from different k-points, so a change in them needn't all be the coupling's."]}, "run_times": {"relaxation_and_ground_state": ["The learned potential PET-MAD, first guess at the structure, which DFT may not use (4 atoms): 13 s on 4 vCPUs (Intel Xeon).", "r²SCAN single point, 9 runs: from 5 s (4 atoms, 432 k-points, light settings) to 13 s (8 atoms, 196 k-points, spin-polarised, light settings) on 4 vCPUs (AMD EPYC), summing to 63 s.", "r²SCAN relaxation (4 atoms, 722 k-points, 6 steps): 13 s on 4 vCPUs (AMD EPYC).", "r²SCAN relaxation (4 atoms, 3,969 k-points, 6 steps): 15 s on 16 vCPUs (AMD EPYC).", "r²SCAN single point with band energies, 2 runs (4 atoms, 784 k-points): 8 s (bands at 24 k-points) and 13 s (bands at 373 k-points) on 4 vCPUs (AMD EPYC).", "r²SCAN single point with band energies (4 atoms, 784 k-points, bands at 1,456 k-points): 7 s on 16 vCPUs (AMD EPYC).", "r²SCAN single point with density of states (4 atoms, 2,700 k-points): 14 s on 4 vCPUs (AMD EPYC).", "r²SCAN+SOC single point with density of states (4 atoms, 2,700 k-points): 17 s on 16 vCPUs (AMD EPYC).", "r²SCAN+SOC single point with band energies (4 atoms, 2,700 k-points, bands at 10 k-points): 11 s on 16 vCPUs (AMD EPYC).", "Together these used 22 vCPU-minutes."]}}